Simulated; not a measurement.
{"formula": "PtCu5Zn4", "space_group": "C2/m", "property": "Bader charges", "method": {"name": "r²SCAN, with Bader's analysis of the density", "program": "our DFT code", "known_error": "In our tests on over 100 crystals, our DFT code's and VASP's mean charges of an element differed by 0.01 e in the median, and by about 0.3 e at most, in perchlorates, where our DFT code's match a calculation with all the electrons."}, "notes": ["Sites are numbered by element in the order of the structure's list, and are given only where an element's atoms differ by 0.05 e or more.", "A Bader charge is not an oxidation state: in a salt it's usually smaller, and in an alloy it also counts how the atoms share the space.", "Our own script averages the atoms' charges, and gives any maximum of the density on a bond between two like atoms of a non-metal or metalloid to those atoms.", "Electrons between the atoms, as in an electride, count as an atom's unless the density has a maximum there.", "The values leave out spin–orbit coupling."], "values": {"mean_charges_e": {"Pt": -0.94, "Cu": -0.04, "Zn": 0.28}, "charges_of_unlike_sites_e": {"Cu1": 0.05, "Cu2": -0.12, "Cu3": 0.0, "Zn1": 0.22, "Zn2": 0.34}, "mean_basin_volumes_Å3": {"Pt": 18.8, "Cu": 12.2, "Zn": 11.8}}, "structure": {"cell": {"a": 13.401, "b": 3.736, "c": 5.214, "beta": 103.94}, "sites": [["Pt", "2a", 0, 0, 0], ["Cu", "2c", 0, 0, 0.5], ["Cu", "4i", 0.2003, 0, 0.6006], ["Cu", "4i", 0.3959, 0, 0.2027], ["Zn", "4i", 0.2007, 0, 0.1008], ["Zn", "4i", 0.4018, 0, 0.6898]], "relaxed_in": "r²SCAN", "starting_structure": "a calculated one from the Alexandria database"}, "ground_state": {"method": "r²SCAN", "program": "our DFT code", "energy_above_hull_meV_per_atom": 23, "magnetic_order": "none"}, "run_times": {"this_property": ["Our DFT code, r²SCAN single point with Bader charges (10 atoms, 768 k-points): 35 s on 16 vCPUs (Intel Xeon)."]}}